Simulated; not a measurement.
{"formula": "CdSiAsP", "space_group": "Cc", "property": "point defect", "of": {"defect": "As on Si's site"}, "method": {"name": "r²SCAN supercell at one k-point, searched from several starting structures in PBEsol, corrected for its size, and set against HSE06's band edges", "program": "VASP 6.6.1, with our DFT code for the band edges and the permittivity, and pydefect 0.10.1 for the correction"}, "notes": ["Charges from +1 to −1 were calculated, in a supercell of 48 atoms whose images lie 10.6 Å apart. There, at one mean-value k-point, away from Γ, VASP relaxed ten defect structures with PBEsol, and then, with r²SCAN, the best at each charge that the defect held. A relaxation stops, often at its first step in the second functional, once it is predicted to gain under 4 meV more in the first or 8 meV in the second, and that gain is counted. One that runs out of steps may have up to 50 meV left. The size correction (after Kumagai and Oba) uses a static permittivity of 12.5 to 13.2 by axis.", "Only the nearest neighbours are listed, so longer bonds may be left out.", "The remaining notes are on the crystal's structure and ground state.", "The gap in r²SCAN is typically 20 to 30% too narrow, by our tests."], "structure": {"cell": {"a": 8.217, "b": 8.213, "c": 6.694, "beta": 127.05}, "sites": [["Cd", "4a", 0, 0.1332, 0], ["Si", "4a", 0.0128, 0.38, 0.5], ["As", "4a", 0.1545, 0.1443, 0.7493], ["P", "4a", 0.1121, 0.3991, 0.251]], "relaxed_in": "r²SCAN", "starting_structure": "a calculated one from the Open Quantum Materials Database"}, "values": {"host_band_gap_eV": 1.82, "stable_charges": [1, 0, -1], "transition_levels": [{"charges": "+1/0", "above_valence_band_eV": 1.15, "below_conduction_band_eV": 0.67}, {"charges": "0/-1", "above_valence_band_eV": 1.49, "below_conduction_band_eV": 0.33}], "formation_energy_with_fermi_level_at_valence_band_top_eV": {"+1": 0.23, "0": 1.38, "-1": 2.88}, "formation_energy_with_fermi_level_in_mid_gap_eV": 1.14, "growth_for_these_energies": {"favours_the_defect": "most", "chemical_potentials_from_elements_at_0_K_eV": {"As": 0.0, "Si": -0.37}, "in_equilibrium_with": ["elemental As", "solid CdSiAs₂ from the Materials Project", "solid CdAs₂ from the Materials Project"]}, "opposite_growth": {"chemical_potentials_from_elements_at_0_K_eV": {"As": -0.39, "Si": 0.0}, "in_equilibrium_with": ["elemental Si", "solid CdSiAs₂ from the Materials Project", "solid Cd₃As₂ from the Materials Project"], "adds_to_formation_energy_eV": 0.75}, "unpaired_electrons": {"+1": 0, "0": 1, "-1": 0}, "capture_of_a_carrier": {"charge_before": 0, "captures": "hole", "zero_phonon_line_eV": 1.15, "relaxation_energy_eV": 0.16, "mean_phonon_energy_meV": 33, "huang_rhys_factor": 4.7, "classical_barrier_to_nonradiative_capture_eV": 1.55, "emission_peak_if_radiative_eV": 0.99, "emission_width_at_300_K_eV": 0.23}}, "ground_state": {"method": "r²SCAN", "program": "our DFT code", "energy_above_hull_meV_per_atom": 3, "magnetic_order": "none"}, "notes_on_the_results": {"notes": ["Aligned by the mean electrostatic potential, HSE06's valence-band top lies 0.24 eV below r²SCAN's, and its conduction-band bottom 0.11 eV above r²SCAN's, whose gap is 1.46 eV with the supercell's settings. Unless it is said below, a deep level stays put while those edges move, so its depth changes by that edge's shift.", "At a charge of +1, it has 2 P at 2.35 Å and 2 As at 2.43 to 2.46 Å, where Si had 2 P at 2.26 Å and 2 As at 2.36 Å. At a charge of 0, with one unpaired electron and 76% of the atoms' spin on two P and three As, it has 2 P at 2.40 to 2.43 Å and 2 As at 2.47 to 2.52 Å, where Si had 2 P at 2.26 Å and 2 As at 2.36 Å. At a charge of −1, it has 2 P at 2.47 to 2.52 Å and 2 As at 2.51 to 2.57 Å, where Si had 2 P at 2.26 Å and 2 As at 2.36 Å.", "These energies put the crystal 3 meV per atom above its competing phases of other formulas, which is within the functional's error, so it is taken as level with them, which narrows the chemical potentials' range or fixes them.", "At a charge of 0 the defect can capture a hole from the valence-band top, which frees 1.15 eV. The atoms then move, by 2.0 amu^½ Å in mass-weighted distance, and give 0.16 eV to phonons, so the emission peaks at 0.99 eV. Of that relaxation, 0.03 eV is the correction for the cell's size, mostly for the ions' polarisation beyond it. The motion and its forces are only those within the cell. By the forces that set off that motion, the phonons' mean energy is 33 meV, and so the Huang–Rhys factor is 4.7. That makes the band 0.17 eV wide at half its height in the cold, and 0.23 eV at 300 K. The two states' parabolas cross 1.6 eV up, which is the classical barrier to capture without light. Any error in HSE06's gap passes into these energies. Stiff modes rule the phonons' mean energy, so the Huang–Rhys factor is a lower bound. In our tests in GaN, this method's emission peaks were 0.15 to 0.9 eV too low."], "on_the_method": {"known_error": "This sort of defect wasn't checked systematically, but donors' levels deeper than 0.1 eV were 0.4 eV from measured ones on average, and anion vacancies' 0.6 eV; formation energies were 0.5 eV off for Schottky and Frenkel pairs, nearly all in halides, and a like calculation of neutral oxygen vacancies was 0.8 eV off."}}, "run_times": {"this_property": ["Our DFT code, r²SCAN single point (8 atoms, 60 k-points): 10 s on 4 vCPUs (AMD EPYC).", "Our DFT code, HSE06 single point with band energies (8 atoms, 80 k-points, bands at 4 k-points): 86 s on 16 vCPUs (AMD EPYC).", "Our DFT code, r²SCAN single point with band energies (8 atoms, 5×5×5 k-mesh, bands at 4 k-points): 13 s on 4 vCPUs (AMD EPYC).", "Our DFT code, r²SCAN DFPT Γ-point phonons, permittivity and Born charges with their ground state (8 atoms, 128 k-points, further k-points of its own for the field's response): 90 s on 16 vCPUs (AMD EPYC).", "pydefect, finite-size charge corrections, 12 runs: 2 s each on 4 vCPUs (AMD EPYC), summing to 24 s.", "Its runs, timed or not, include those on the perfect crystal, and any on an element, but not those behind its hull of competing phases."]}}